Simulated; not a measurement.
{"formula": "Rb2KWCl8", "space_group": "P-1", "property": "magnetic ground state among collinear orders", "method": {"name": "r²SCAN+U+rVV10 (U = 3 eV on W)", "program": "dft", "known_error": "On oxides and halides with a U in our tests, it told rightly whether a magnet has a net moment or is an antiferromagnet in 158 of 184, missed measured ordered moments by 0.3 μB on average, and gave an order to 10 of 11 that really have none. Its competing phases and elements may have used any of our builds. Put on one zero, their energies agreed within 0.13 meV per atom in nine of ten, but about one magnetic run in fifty ended in another state."}, "notes": ["The moments are spins alone, and a site's is that within a sphere whose radius is about 0.4 of its atom's shortest bond. That holds only a third to three quarters of a 4d or 5d ion's spin.", "The values with spin–orbit coupling rest on a further run, with no atom moved and the spins started along c. All the others leave it out.", "The magnetic orders were compared without spin–orbit coupling, which is strong on W, and can change which is lowest.", "A U can give moments to a compound with one d electron that really has none, as it does the metal SrVO₃, and VO₂, whose ions really pair."], "caution": "Some of these results are doubtful; see the notes after them.", "values": {"magnetic_order": "ferromagnetic", "kind_of_order_is_decided_in_this_method": false, "net_moment_μB_per_formula_unit": 1.0, "magnetisation_T": 0.033, "site_moments_μB": {"W": 0.64}, "with_spin_orbit": {"sizes_of_spin_moments_μB": {"W": 0.63}, "net_spin_moment_μB_per_formula_unit": 0.97}, "without_it_on_the_same_k_points": {"sizes_of_spin_moments_μB": {"W": 0.64}, "net_spin_moment_μB_per_formula_unit": 1.0}, "list_of_orders": [{"order": "spins opposed in none of the W–W pairs at 5.58 Å, none at 6.97 Å and all at 9.31 Å", "energy_meV_per_magnetic_atom": 0.0}, {"order": "parallel spins", "energy_meV_per_magnetic_atom": 0}, {"order": "spins opposed in none of the W–W pairs at 5.58 Å, all at 6.97 Å and all at 9.31 Å", "energy_meV_per_magnetic_atom": 0.0}, {"order": "spins opposed in none of the W–W pairs at 5.58 Å, all at 6.97 Å and none at 9.31 Å", "energy_meV_per_magnetic_atom": 0.0}, {"order": "spins opposed in all of the W–W pairs at 5.58 Å, none at 6.97 Å and all at 9.31 Å", "energy_meV_per_magnetic_atom": 2.5}]}, "structure": {"cell": {"a": 5.579, "b": 6.971, "c": 9.312, "alpha": 84.84, "beta": 86.82, "gamma": 83.7}, "sites": [["Rb", "2i", 0.2411, 0.4828, 0.2196], ["K", "1a", 0, 0, 0], ["W", "1b", 0, 0, 0.5], ["Cl", "2i", 0.1937, 0.2582, 0.5532], ["Cl", "2i", 0.2399, 0.7895, 0.6613], ["Cl", "2i", 0.2805, 0.3295, 0.9125], ["Cl", "2i", 0.278, 0.9454, 0.3032]], "relaxed_in": "r²SCAN+U+rVV10 (U = 3 eV on W)", "starting_structure": "a calculated one from the Alexandria database"}, "ground_state": {"method": "r²SCAN+U+rVV10", "program": "dft", "energy_above_hull_meV_per_atom": 83}, "notes_on_the_results": {"notes": ["By their coarse meshes of k-points, the list's energies can be several meV off.", "The magnetic order is undecided, since the lowest states are too close to rank with confidence. One of them has opposed spins and no net moment, and the values are for another.", "This is the lowest state found from 14 collinear starts. The list's distances and energies, per W, are from rougher runs with fewer k-points, on the structure relaxed from parallel spins. With the full k-points, and relaxed only where that promised a gain, the best other state lies within 0.1 meV per W of it. In the rougher runs, an opposed order at +2.6 meV per W has a gap in r²SCAN+U+rVV10 that is 0.13 eV wider than parallel spins'. The list leaves out further states, from +1.4 up.", "The electrons with a U may settle in several states, and this is the lowest that a search found in this cell.", "The gap in r²SCAN+U+rVV10 may be too narrow, but a U on Mo or W can also open a gap in a crystal that is really a metal."]}}